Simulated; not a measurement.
{"formula": "NaBr", "space_group": "Fm-3m", "property": "the optical frequencies, with the atoms that move in each", "method": {"name": "lattice dynamics at Γ, starting from the crystal as relaxed in SCAN", "program": "VASP 6.6.1", "run_in": "SCAN", "as_run": ["VASP calculated the vibrations at Γ from displacements in SCAN, for the relaxed crystal."], "in_general": "The harmonic frequencies at the zone centre of the primitive cell are calculated in the ground state's own method and magnetic order, for a metal or an insulator. They leave out the longitudinal shift, anharmonicity and the rest of the zone, so they can't show that a crystal is stable. Against 15 or more crystals' measurements, r²SCAN's and HSE06's highest frequency was typically 2 or 3% off, more if soft. Our DFT code gives the force constants, or VASP the forces on displaced atoms, from which our own scripts take them. The scripts impose the crystal's symmetry and the acoustic sum rule, and find the modes."}, "notes": ["VASP calculated the vibrations at Γ from displacements in SCAN, for the relaxed crystal."], "structure": {"cell": {"a": 5.91}, "sites": [["Na", "4a", 0, 0, 0], ["Br", "4b", 0.5, 0.5, 0.5]], "relaxed_in": "SCAN", "starting_structure": "a measured one from the Crystallography Open Database"}, "values": {"lowest_optical_vibration_at_Γ_in_cm⁻¹": 146, "highest_vibration_at_Γ_without_the_longitudinal_shift_in_cm⁻¹": 146}, "notes_on_the_results": {"notes": ["Optical vibrations at Γ in cm⁻¹: 146 (×3). Its kinetic energy is 78% Na and 22% Br. In a polar crystal these are the transverse frequencies.", "Each element's frequency in cm⁻¹, if one of its atoms moved in every primitive cell, all in step, with the other atoms held, as a root mean square over sites and directions: Na 129 and Br 69. The root mean square of all the frequencies at Γ, with the three acoustic ones as zero, is 103 cm⁻¹."]}, "run_times": {"this_calculation": ["VASP, SCAN forces in one displaced cell for Γ phonons, 4 runs (2 atoms, 6×6×6 k-mesh): 17 to 21 s each on 16 vCPUs (AMD EPYC), summing to 74 s."]}}